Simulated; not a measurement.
{"formula": "NbPdAu", "space_group": "I4mm", "property": "orbital make-up of the electronic states", "method": {"name": "r²SCAN, with Löwdin's projections of the states", "program": "our DFT code", "known_error": "In our tests on 61 crystals, our DFT code and VASP agreed within 0.05 eV on a centre and 1 point on a share nine times in ten, but another choice of orbitals often changes a share by 10 to 60% of itself, and typically moves a centre by 0.1 eV, or by 0.3 for an early metal's d and 0.7 for a metal's p."}, "notes": ["Our DFT code projects the states on free atoms' orbitals, made orthogonal by Löwdin's method, and our own script averages over energy, so counts and shares are approximate.", "A shell's centre is the mean energy of the middle 80% of its filled states, over all its element's atoms, and its marks are the means around their 10% and 90% points. Its count includes its share of the bonds, so a formally empty shell has one too.", "Energies are from the Fermi level, and states are counted down to −12 eV, or −17 for Nb 4d. A shell may have gaps between its marks, so its centre is a mean and needn't be a level. Weight in a distant band can pull a mark far out, and the centre too.", "Densities of states are of both spins, and are converged to about 5%, except beside narrow peaks and in dips. Those at the Fermi level are averaged over about 0.1 eV, so beside a steep edge they take in its tail.", "The rest of the states lies in shells that aren't named, such as most elements' outer s, or in no orbital, as between the atoms. Most metals' empty p shells aren't projected on, so their neighbours' counts and shares take in part of that weight.", "These states are calculated without spin–orbit coupling, which would split Au 5d."], "caution": "The crystal's structure or ground state is in some doubt; see the notes after the results.", "values": {"filled_shells": {"Nb 4d": {"electrons_per_atom": 4.2, "centre_eV": -2.4, "lower_mark_eV": -5.6, "upper_mark_eV": -0.4}, "Pd 4d": {"electrons_per_atom": 9.2, "centre_eV": -3.22, "lower_mark_eV": -5.1, "upper_mark_eV": -1.5}, "Au 5d": {"electrons_per_atom": 9.6, "centre_eV": -5.02, "lower_mark_eV": -6.4, "upper_mark_eV": -2.8}}, "states_at_the_fermi_level_per_eV_per_atom": 0.72, "mean_states_per_eV_per_atom_in_ranges_from_the_fermi_level": {"−1.5 to 0 eV": 0.75, "−0.3 to 0 eV": 0.66, "0 to 0.3 eV": 0.76, "0 to 1.5 eV": 0.66}, "shares_at_the_fermi_level_percent": {"Nb 4d": 59, "Pd 4d": 14, "Au 5d": 7, "the rest": 20}, "states_at_the_fermi_level_per_eV_per_atom_of_its_element": {"Nb 4d": 1.29, "Pd 4d": 0.29, "Au 5d": 0.15}}, "structure": {"cell": {"a": 2.855, "c": 12.171}, "sites": [["Nb", "2a", 0, 0, 0], ["Pd", "2a", 0, 0, 0.342], ["Au", "2a", 0, 0, 0.6709]], "relaxed_in": "r²SCAN", "starting_structure": "a calculated one from the Alexandria database"}, "ground_state": {"method": "r²SCAN", "program": "our DFT code", "energy_above_hull_meV_per_atom": 88, "magnetic_order": "none"}, "notes_on_the_results": {"notes": ["Within 1.5 eV of the Fermi level the density of states, per eV and atom and averaged over about 0.1 eV, is highest (0.96) at −1.00 eV. Within 1.5 eV of the Fermi level it is lowest (0.52) at +0.45 eV.", "The remaining notes are on the crystal's structure and ground state.", "The crystal lies 88 meV per atom above another structure of this formula, one from Alexandria in space group Pnma."]}, "run_times": {"this_property": ["Our DFT code, r²SCAN single point with density of states (3 atoms, 13×13×13 k-mesh, 24×24×24 k-mesh for the density of states): 35 s on 4 vCPUs (AMD EPYC)."]}}